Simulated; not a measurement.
{"formula": "Ge3Si13", "space_group": "P1", "property": "dielectric response", "method": {"name": "r²SCAN perturbation theory, at 0 K", "program": "dft", "known_error": "In our tests against measurements, in r²SCAN, electronic permittivities of main-group and closed-shell compounds were typically 4% too high (65 crystals), and static ones under 20 were 4% off (85, mostly measured at room temperature)."}, "notes": ["In our tests on crystals that have gaps under 1.5 eV and no Pb or Bi, the electronic permittivity was up to 40% off.", "The indices and the reflectance, at normal incidence, hold well below the gap and above the vibrations, and the polarisability is by Clausius and Mossotti's relation. A single permittivity is a mean over directions, and the single index and the reflectance follow from the mean electronic permittivity. The principal indices are listed lowest first, and the birefringence is their spread.", "Tensors have x along a and y in the plane of a and b, and a Born tensor is that of the atom at its site's listed position, with a row for each direction of the field. An element's sites are numbered in the structure's order.", "The listed frequencies are harmonic, at Γ and transverse, with each degenerate set given once. Stability away from Γ wasn't calculated.", "The static permittivity is for a cell that keeps its shape, so it leaves out any part from a piezoelectric strain."], "caution": "Some of these results are doubtful; see the notes after them.", "structure": {"cell": {"a": 6.714, "b": 10.254, "c": 10.255, "alpha": 81.78, "beta": 70.9, "gamma": 83.74}, "sites": [["Ge", "1a", 0, 0, 0], ["Ge", "1a", 0.0008, 0.3736, 0.8759], ["Ge", "1a", 0.3724, 0.6059, 0.046], ["Ge", "1a", 0.5001, 0.8155, 0.062], ["Ge", "1a", 0.8728, 0.6735, 0.3581], ["Ge", "1a", 0.8739, 0.5506, 0.7305], ["Si", "1a", 0.0004, 0.2499, 0.2506], ["Si", "1a", -0.0003, 0.8787, 0.3754], ["Si", "1a", 0.0002, 0.755, 0.7478], ["Si", "1a", 0.0025, 0.498, 0.4966], ["Si", "1a", 0.3723, 0.8614, 0.2995], ["Si", "1a", 0.3725, 0.7369, 0.6708], ["Si", "1a", 0.3736, 0.1109, 0.5464], ["Si", "1a", 0.3746, 0.2329, 0.1717], ["Si", "1a", 0.3747, 0.4839, 0.4215], ["Si", "1a", 0.378, 0.9884, 0.9176], ["Si", "1a", 0.3794, 0.3597, 0.7941], ["Si", "1a", 0.4931, 0.6882, 0.4384], ["Si", "1a", 0.4962, 0.5636, 0.8082], ["Si", "1a", 0.499, 0.0631, 0.3134], ["Si", "1a", 0.5004, 0.1896, 0.9363], ["Si", "1a", 0.5008, 0.3127, 0.5613], ["Si", "1a", 0.5001, 0.4338, 0.1894], ["Si", "1a", 0.5002, 0.9393, 0.6854], ["Si", "1a", 0.8718, 0.1713, 0.857], ["Si", "1a", 0.8725, 0.0487, 0.2369], ["Si", "1a", 0.8722, 0.4203, 0.1126], ["Si", "1a", 0.8748, 0.2968, 0.4835], ["Si", "1a", 0.8739, 0.9249, 0.6084], ["Si", "1a", 0.8776, 0.7947, 0.982], ["Si", "1a", 0.9948, 0.6234, 0.1228], ["Si", "1a", 0.9994, 0.1264, 0.6239]], "relaxed_in": "r²SCAN", "starting_structure": "a calculated one from the Open Quantum Materials Database"}, "values": {"static_permittivity": 12.2, "electronic_permittivity": 12.2, "ionic_permittivity": 0.01, "refractive_index": 3.49, "principal_refractive_indices": [3.493, 3.495, 3.496], "birefringence": 0.003, "reflectance_below_the_gap": 0.308, "electronic_polarisability_Å3_per_formula_unit": 62.0, "static_permittivity_tensor": [[12.2, 0, 0], [0, 12.2, 0], [0, 0, 12.2]], "electronic_permittivity_tensor": [[12.2, 0, 0], [0, 12.2, 0], [0, 0, 12.2]], "born_charges_e": [{"site": "Ge1", "mean": 0.01, "tensor": [[-0.01, 0.05, 0], [-0.07, 0.02, -0.02], [0.02, 0.01, 0.02]]}, {"site": "Ge2", "mean": 0.09, "tensor": [[0.09, -0.06, 0.04], [-0.03, 0.09, -0.01], [0.04, -0.08, 0.08]]}, {"site": "Ge3", "mean": 0.07, "tensor": [[0.07, 0.08, 0.02], [0.04, 0.14, 0.02], [0.03, -0.01, 0.01]]}, {"site": "Ge4", "mean": 0.08, "tensor": [[0.08, 0.04, 0], [0.08, 0.13, -0.01], [0, 0.02, 0.04]]}, {"site": "Ge5", "mean": 0.03, "tensor": [[0.05, -0.01, -0.02], [0, 0.04, 0.02], [0.03, -0.05, 0.02]]}, {"site": "Ge6", "mean": 0.07, "tensor": [[0.06, -0.04, 0.06], [-0.04, 0.09, -0.09], [0.02, -0.02, 0.06]]}, {"site": "Si1", "mean": -0.04, "tensor": [[-0.04, -0.03, -0.03], [0.02, -0.04, 0], [0.01, -0.03, -0.04]]}, {"site": "Si2", "mean": 0.0, "tensor": [[-0.01, 0.05, 0.01], [0.04, 0.05, 0.02], [0, -0.01, -0.03]]}, {"site": "Si3", "mean": -0.03, "tensor": [[-0.02, 0.05, 0.01], [0.05, 0, 0.06], [0.01, -0.02, -0.07]]}, {"site": "Si4", "mean": 0.04, "tensor": [[-0.01, -0.04, 0.04], [-0.01, 0.03, -0.03], [0.02, 0.03, 0.12]]}, {"site": "Si5", "mean": -0.01, "tensor": [[-0.06, -0.05, 0.02], [0.03, -0.04, 0.05], [-0.03, 0, 0.06]]}, {"site": "Si6", "mean": -0.05, "tensor": [[-0.06, -0.05, 0], [0.05, -0.04, -0.02], [0, 0.02, -0.06]]}, {"site": "Si7", "mean": 0.0, "tensor": [[0, -0.01, -0.01], [0.01, 0, 0.01], [0.02, -0.02, 0]]}, {"site": "Si8", "mean": -0.01, "tensor": [[0.01, -0.01, 0.02], [0.02, 0, 0.04], [0, -0.02, -0.02]]}, {"site": "Si9", "mean": -0.05, "tensor": [[-0.07, 0.05, 0.01], [-0.03, -0.04, -0.01], [-0.01, 0, -0.05]]}, {"site": "Si10", "mean": 0.05, "tensor": [[0.1, -0.03, 0], [-0.08, 0.02, -0.04], [0.02, -0.02, 0.03]]}, {"site": "Si11", "mean": -0.02, "tensor": [[0.03, 0.03, -0.06], [-0.06, -0.06, -0.05], [-0.02, 0.04, -0.04]]}, {"site": "Si12", "mean": 0.02, "tensor": [[0.09, 0, -0.03], [-0.02, -0.02, 0.02], [-0.03, 0.02, 0]]}, {"site": "Si13", "mean": 0.02, "tensor": [[0.03, 0.03, -0.07], [-0.04, -0.06, 0.1], [-0.04, -0.02, 0.07]]}, {"site": "Si14", "mean": -0.04, "tensor": [[-0.04, 0.02, 0.01], [-0.04, -0.04, -0.06], [0, 0.02, -0.04]]}, {"site": "Si15", "mean": -0.08, "tensor": [[-0.12, -0.03, 0.01], [0.04, -0.06, 0.04], [-0.02, -0.01, -0.05]]}, {"site": "Si16", "mean": -0.02, "tensor": [[-0.02, -0.03, 0], [0.02, -0.01, 0], [0.02, -0.02, -0.02]]}, {"site": "Si17", "mean": 0.0, "tensor": [[-0.01, -0.04, 0.05], [-0.03, 0, -0.06], [0.04, -0.02, 0.02]]}, {"site": "Si18", "mean": -0.02, "tensor": [[-0.03, 0.02, -0.01], [-0.01, 0, -0.01], [0.01, 0.02, -0.03]]}, {"site": "Si19", "mean": 0.04, "tensor": [[0.01, -0.01, 0.02], [0.05, 0.1, -0.02], [0.02, -0.04, 0.01]]}, {"site": "Si20", "mean": 0.02, "tensor": [[-0.01, 0.01, 0], [0, -0.01, 0.02], [0.01, 0.05, 0.08]]}, {"site": "Si21", "mean": -0.04, "tensor": [[-0.09, 0.06, -0.02], [-0.04, -0.04, 0.03], [-0.01, 0.06, 0.01]]}, {"site": "Si22", "mean": -0.05, "tensor": [[-0.02, 0, 0], [-0.01, -0.07, -0.02], [-0.02, 0.01, -0.05]]}, {"site": "Si23", "mean": -0.05, "tensor": [[-0.04, 0.02, 0.01], [-0.02, -0.06, -0.03], [0, 0.01, -0.04]]}, {"site": "Si24", "mean": -0.01, "tensor": [[0.04, -0.01, -0.04], [0.1, 0, 0.06], [-0.05, -0.04, -0.06]]}, {"site": "Si25", "mean": -0.01, "tensor": [[0.02, -0.04, -0.03], [0, -0.09, -0.03], [-0.05, 0.12, 0.04]]}, {"site": "Si26", "mean": -0.04, "tensor": [[-0.04, 0, 0], [-0.01, -0.03, 0], [-0.03, -0.01, -0.05]]}], "infrared_active_frequencies_cm-1": [94, 95, 101, 102, 106, 112, 117, 120, 124, 126, 134, 135, 137, 140, 148, 152, 153, 160, 161, 166, 172, 174, 179, 184, 190, 194, 200, 201, 204, 210, 221, 227, 240, 240, 251, 254, 268, 277, 286, 286, 296, 306, 309, 316, 321, 335, 335, 343, 352, 365, 369, 374, 379, 383, 386, 390, 393, 396, 398, 401, 405, 414, 417, 423, 427, 437, 442, 443, 447, 449, 454, 460, 461, 463, 464, 466, 468, 469, 472, 473, 476, 478, 478, 481, 481, 483, 485, 486, 486, 492, 504, 505, 507], "permittivity_that_each_adds": [0.0, 0.0, 0.0, 0.0, 0.0, 0.0, 0.0, 0.0, 0.0, 0.0, 0.0, 0.0, 0.0, 0.0, 0.0, 0.0, 0.0, 0.0, 0.0, 0.0, 0.0, 0.0, 0.0, 0.0, 0.0, 0.0, 0.0, 0.0, 0.0, 0.0, 0.0, 0.0, 0.0, 0.0, 0.0, 0.0, 0.0, 0.0, 0.0, 0.0, 0.0, 0.0, 0.0, 0.0, 0.0, 0.0, 0.0, 0.0, 0.0, 0.0, 0.0, 0.0, 0.0, 0.0, 0.0, 0.0, 0.0, 0.0, 0.0, 0.0, 0.0, 0.0, 0.0, 0.0, 0.0, 0.0, 0.0, 0.0, 0.0, 0.0, 0.0, 0.0, 0.0, 0.0, 0.0, 0.0, 0.0, 0.0, 0.0, 0.0, 0.0, 0.0, 0.0, 0.0, 0.0, 0.0, 0.0, 0.0, 0.0, 0.0, 0.0, 0.0, 0.0], "other_optical_frequencies_cm-1": [], "highest_polar_longitudinal_frequency_cm-1": 507}, "ground_state": {"method": "r²SCAN", "program": "dft", "energy_above_hull_meV_per_atom": 5, "magnetic_order": "none"}, "notes_on_the_results": {"notes": ["The k-mesh may be coarse for the vibrations. It wasn't refined further, since a small error in their forces would change the static permittivity by under 4%.", "The least direct gap is only 1.06 eV in r²SCAN, whose gaps are usually too narrow, so the electronic permittivity and the figures that grow with it may be too large. In our tests r²SCAN's ε∞ was 7% above measurement in GaAs, but 29% in Cu₂O, whose band edge has d states.", "The lowest optical vibration's kinetic energy is 69% Ge and 31% Si, and the highest one's 99% Si.", "The remaining notes are on the crystal's structure and ground state.", "At its size, the gap in r²SCAN is typically 20 to 40% too narrow, by our tests, and can be under half the real one."]}, "run_times": {"this_property": ["r²SCAN DFPT Γ-point phonons, permittivity and Born charges with their ground state (32 atoms, 40 k-points, 105-point k-mesh for the density and further k-points of its own for the field's response): 8.2 min on 16 vCPUs (AMD EPYC)."]}}